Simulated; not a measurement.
{"formula": "PdInGa5", "space_group": "P4/mmm", "property": "plasma frequency and Fermi velocity", "method": {"name": "r²SCAN", "program": "The DFT code and BoltzTraP2 26.3.1", "known_error": "In our tests on 28 metals, its plasma frequencies missed the measured ones by 13% in the median and were mostly too high, most of all in the magnets Fe and FeSn, at 1.7 and 2.6 times the measured."}, "notes": ["BoltzTraP2 interpolated the bands from 936 irreducible k-points. The sums over the Fermi surface are at 300 K, without spin–orbit coupling. The plasma frequency is Drude's, unscreened. All electrons are taken to have one mean free path λ, which isn't calculated. Correlations that make electrons heavier are left out."], "values": {"plasma_frequency_eV": 8.15, "rms_fermi_velocity_1e5_m_per_s": 10.9, "resistivity_times_mean_free_path_1e-16_ohm_m2": 8.52, "lowest_plasma_frequency_eV": 7.58, "highest_plasma_frequency_eV": 8.42, "resistivity_times_mean_free_path_along_best_axis_1e-16_ohm_m2": 8.07, "resistivity_times_mean_free_path_along_worst_axis_1e-16_ohm_m2": 9.6}, "structure": {"cell": {"a": 4.122, "c": 7.855}, "sites": [["Pd", "1a", 0, 0, 0], ["In", "1b", 0, 0, 0.5], ["Ga", "1d", 0.5, 0.5, 0.5], ["Ga", "4i", 0, 0.5, 0.1996]], "relaxed_in": "r²SCAN", "starting_structure": "a calculated one from the Alexandria database"}, "ground_state": {"method": "r²SCAN", "program": "dft", "energy_above_hull_meV_per_atom": 156, "magnetic_order": "none"}, "notes_on_the_results": {"notes": ["The plasma frequency is 8.42 eV in the ab plane and 7.58 along c, with a root mean square of 8.15. On their own k-mesh, these sums have 0.41 states per eV and atom at the Fermi level.", "The resistivity times λ is 8.07 × 10⁻¹⁶ Ω m² in the ab plane and 9.60 along c, with a harmonic mean of 8.52."]}, "run_times": {"this_property": ["r²SCAN single point with band energies, 2 runs (7 atoms, 384 k-points): 18 s (bands at 65 k-points) and 19 s (bands at 147 k-points) on 4 vCPUs (Intel Xeon).", "r²SCAN single point with band energies, 5 runs (7 atoms, 384 k-points): from 9 s (bands at 320 k-points) to 21 s (bands at 936 k-points) on 16 vCPUs, summing to 73 s.", "BoltzTraP2, band interpolation and Boltzmann transport, 4 runs (7 atoms, 6 bands): from 10 s (369 irreducible k-points) to 17 s (936 irreducible k-points) on 4 vCPUs (AMD EPYC), summing to 55 s.", "Together these used 26 vCPU-minutes."]}}